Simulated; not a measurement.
{"formula": "V3AsTe3", "space_group": "P6_3/m", "property": "surface energy and band edges", "of": {"face": "(1 1 -2 0)", "termination": "Te, with Te at 1.77 Å, VTe at 1.96 Å and V at 2.72 Å beneath it as cut"}, "method": {"name": "r²SCAN on a slab, with HSE06 for the band edges that are marked so", "program": "dft", "known_error": "Magnets with a gap are untested, and on ten faces of other crystals ionisation energies were on average 0.8 eV too low in r²SCAN and 0.4 eV off in HSE06, and up to 1.7 and 1.1 too low."}, "notes": ["Those differ slightly, which adds to the error of any difference between the runs, and can by itself fail a check.", "The slab was started in the crystal's magnetic order, and no other was tried at the face.", "The band edges given are the crystal's own.", "The surface stress is rough: in our test on one face of a metal, it went from 0.8 to 1.9 N/m with the mesh and the thickness.", "The moments are sizes, for each element's outermost atoms, however deep those lie. Each is within a sphere whose radius is about 0.4 of its atom's shortest bond, so a change in that bond at the face changes the value by that alone.", "The cut isn't flat, but goes round some atoms.", "The cut breaks 12.0 V–Te (2.73 to 2.78 Å) bonds per nm², for the two new faces together.", "The slab's atoms weren't shaken in DFT, so any distortion that orders the orbitals at the face may have been missed. In our tests with a U on six faces whose ions have a choice of orbitals, shaking lowered two surface energies, by 12 and 23%.", "The slab is bare and stoichiometric. A learned potential (PET-OMat) chose its cut and starting positions, from which r²SCAN relaxed it, with its middle held. A reconstruction may have been missed.", "The values leave out spin–orbit coupling.", "The remaining notes are on the crystal's structure and ground state.", "r²SCAN can choose the wrong magnetic order, or give one to a crystal that really has none."], "caution": "Some of these results are doubtful; see the notes after them.", "values": {"surface_energy_J_per_m2": 0.7, "ionisation_energy_eV": 5.41, "electron_affinity_eV": 5.09, "ionisation_energy_hse06_eV": 5.39, "electron_affinity_hse06_eV": 5.23, "work_function_eV": 5.22, "gap_at_face_eV": 0.0, "tensile_surface_stress_averaged_over_directions_N_per_m": 0.3, "outer_atoms_move_out_from_slab_middle_A": {"Te": -0.22}, "moment_within_spheres_of_topmost_atoms_μB": {"V": 1.8}, "their_moment_within_spheres_in_the_crystal_μB": {"V": 1.66}}, "structure": {"cell": {"a": 10.205, "c": 3.775}, "sites": [["V", "6h", 0.5073, 0.1584, 0.25], ["As", "2c", "1/3", "2/3", 0.25], ["Te", "6h", 0.3436, 0.3097, 0.25]], "relaxed_in": "r²SCAN", "starting_structure": "a calculated one, made by putting other elements into a structure from the Materials Project or the Crystallography Open Database and relaxing it with the learned potential PET-OMat", "slab": {"atoms": 56, "thickness_A": 20.4, "surface_cell": {"a": 3.78, "b": 17.67, "gamma": 90.0}}}, "ground_state": {"method": "r²SCAN", "program": "dft", "energy_above_hull_meV_per_atom": 38, "magnetic_order": "antiferromagnetic"}, "notes_on_the_results": {"notes": ["The slab has no gap. That may be because its faces have states of their own, but also because its d or f electrons have filled other orbitals than in the crystal, so all its values are doubtful.", "HSE06 was run on a mesh that is coarse for a slab with no gap, so its band edges are less sure.", "Another cut of this face gives 0.71 J/m².", "The remaining notes are on the crystal's structure and ground state.", "Without a U, the gap in r²SCAN of a compound with moments on an open d shell can be several times too narrow."]}, "run_times": {"this_property": ["The learned potential PET-OMat, first guess at the structure, which DFT may not use (14 atoms): 8 s on 4 vCPUs (Intel Xeon).", "The learned potential PET-OMat, screening and relaxations of candidate slabs, 3 runs (at most 96 atoms): from 2.5 min (1 face) to 9.4 min (13 faces) on 16 vCPUs (AMD EPYC), summing to 15 min.", "r²SCAN relaxation in a fixed cell, 11 runs (spin-polarised, cell with vacuum): from 1.9 min (28 atoms, 18 k-points, 7 steps) to 7.7 min (70 atoms, 6 k-points, 8 steps) on 16 vCPUs, summing to 48 min.", "r²SCAN single point (70 atoms, 9 k-points, spin-polarised, cell with vacuum): 9 s on one H100 GPU.", "r²SCAN single point, 2 runs (14 atoms, spin-polarised): 2.6 min (126 k-points) and 7.1 min (720 k-points) on 4 vCPUs (Intel Xeon 6975P-C).", "r²SCAN single point, 12 runs (spin-polarised): from 25 s (28 atoms, 12 k-points, cell with vacuum) to 21 min (56 atoms, 60 k-points, cell with vacuum) on 16 vCPUs, summing to 63 min.", "r²SCAN single point with band energies (98 atoms, 9 k-points, bands at 14 k-points, spin-polarised, cell with vacuum): 32 min on 16 vCPUs (Intel Xeon).", "r²SCAN single point with band energies, 2 runs (14 atoms, bands at 1 k-point, spin-polarised): 25 s (24 k-points) and 58 s (72 k-points) on 4 vCPUs (Intel Xeon).", "HSE06 single point with band energies, 2 runs (14 atoms, 24 k-points, bands at 2 k-points, spin-polarised): 3.2 to 5.4 min each on 16 vCPUs (Intel Xeon).", "PBEsol+U single point, 5 runs (14 atoms, 16 k-points, spin-polarised): 26 to 32 s each on 4 vCPUs (AMD EPYC), summing to 2.5 min.", "PBEsol+U search for the lowest filling of the orbitals (14 atoms, 16 k-points, spin-polarised, light settings): 5.8 min on 4 vCPUs (AMD EPYC).", "PBEsol+U single point (14 atoms, 16 k-points, spin-polarised): 47 s on 4 vCPUs (AMD EPYC).", "HSE06 single point, 2 runs (spin-polarised, cell with vacuum): 12 min (42 atoms, 12 k-points) and 19 min (70 atoms, 4 k-points) on 32 vCPUs.", "HSE06 single point, 2 runs (12 k-points, spin-polarised, cell with vacuum): 5.4 min (28 atoms) and 28 min (42 atoms) on 16 vCPUs.", "Together these used 71 vCPU-hours and 9 s of an H100.", "These runs were for 4 cuts of its faces together."]}}